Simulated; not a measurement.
{"formula": "Sr2RuO4", "space_group": "I4_1/acd", "property": "Bader charges", "method": {"name": "r²SCAN, with Bader's analysis of the density", "program": "our DFT code", "known_error": "In our tests on over 100 crystals, our DFT code's and VASP's mean charges of an element differed by 0.01 e in the median, and by about 0.3 e at most, in perchlorates, where our DFT code's match a calculation with all the electrons."}, "notes": ["Sites are numbered by element in the order of the structure's list, and are given only where an element's atoms differ by 0.05 e or more.", "A Bader charge is not an oxidation state: in a salt it's usually smaller, and in an alloy it also counts how the atoms share the space.", "Our own script averages the atoms' charges, and gives any maximum of the density on a bond between two like atoms of a non-metal or metalloid to those atoms.", "Electrons between the atoms, as in an electride, count as an atom's unless the density has a maximum there.", "The remaining notes are on the crystal's structure and ground state.", "Without a U, r²SCAN can turn an insulating oxide or halide with moments into a metal.", "r²SCAN can give a metal moments that are too large, or that the real one lacks, and can choose the wrong order."], "caution": "The crystal's structure or ground state is in some doubt; see the notes after the results.", "structure": {"origin_choice": 2, "cell": {"a": 5.468, "c": 25.71}, "sites": [["Sr", "16d", 0, 0.25, 0.051], ["Ru", "8a", 0, 0.25, 0.375], ["O", "16d", 0, 0.25, 0.2947], ["O", "16f", 0.2168, 0.4668, 0.125]], "relaxed_in": "r²SCAN", "starting_structure": "a calculated one from the Alexandria database"}, "values": {"mean_charges_e": {"Sr": 1.59, "Ru": 1.81, "O": -1.25}, "charges_of_unlike_sites_e": {"O1": -1.34, "O2": -1.16}, "mean_basin_volumes_Å3": {"Sr": 16.3, "Ru": 10.3, "O": 13.3}}, "ground_state": {"method": "r²SCAN", "program": "our DFT code", "energy_above_hull_meV_per_atom": 0, "magnetic_order": "antiferromagnetic", "kind_of_order_is_decided_in_this_method": false}, "notes_on_the_results": {"notes": ["The remaining notes are on the crystal's structure and ground state.", "The magnetic order is undecided, since the lowest states are too close to rank with confidence.", "The ground state leaves out spin–orbit coupling, which is strong on Ru, and can change or remove the moments, and with them the order and any gap."]}, "run_times": {"this_property": ["Our DFT code, r²SCAN single point with Bader charges (56 atoms, 128 k-points, spin-polarised): 2.3 min on 16 vCPUs (AMD EPYC)."]}}